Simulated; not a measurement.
{"formula": "Bi2CuF12", "space_group": "P-1", "property": "altermagnetism and spin splitting", "method": {"name": "r²SCAN+U+rVV10 (U = 3 eV on Cu)", "program": "dft", "known_error": "Its classing of a given order agreed with a second analysis for all 137 antiferromagnets in our tests, so it is as sure as the calculated order and structure."}, "notes": ["The values leave out spin–orbit coupling.", "The remaining notes are on the crystal's structure and ground state.", "In our tests on five chlorides and bromides, the gap in r²SCAN with a U was up to 1.5 eV too narrow. We have tested no fluoride, whose gap may be several eV too narrow.", "r²SCAN+U+rVV10 can choose the wrong magnetic order, or give one to a crystal that really has none.", "Where Cu is beyond divalent, the gap and the moments can be false: r²SCAN with a U gave both to LaCuO₃, whose films are paramagnetic metals (Wang et al., arXiv:2504.07369, 2025)."], "structure": {"cell": {"a": 4.961, "b": 5.4, "c": 8.631, "alpha": 74.76, "beta": 89.17, "gamma": 63.81}, "sites": [["Bi", "2i", 0.22, 0.5183, 0.7249], ["Cu", "1a", 0, 0, 0], ["F", "2i", 0.1911, 0.243, 0.9422], ["F", "2i", 0.1843, 0.2489, 0.6201], ["F", "2i", 0.2182, 0.2468, 0.2815], ["F", "2i", 0.266, 0.7427, 0.875], ["F", "2i", 0.3024, 0.7584, 0.5354], ["F", "2i", 0.3323, 0.735, 0.2042]], "relaxed_in": "r²SCAN+U+rVV10 (U = 3 eV on Cu)", "starting_structure": "a guess, made by putting other elements into another crystal's structure, and relaxing or resizing it with learned potentials"}, "values": {"is_altermagnet": false, "largest_spin_moment_within_a_sphere_μB": 0.83}, "ground_state": {"method": "r²SCAN+U+rVV10", "program": "dft", "energy_above_hull_meV_per_atom": 0, "magnetic_order": "antiferromagnetic"}, "notes_on_the_results": {"notes": ["In the calculated order, spins are parallel out to 4.96 Å, and opposed in all of the Cu–Cu pairs at 5.40 Å and in all at 5.49 Å. The real crystal's pattern can be another.", "It isn't an altermagnet, since a translation takes one spin's atoms to the other's, which makes the two spins' bands the same at every k-point. None of the orders that were searched is one."]}}